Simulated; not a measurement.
{"fragment": "H2", "formula": "H2", "face": "Ir(111)", "about": "Part of a network of reactions for the thermal atomic layer deposition of Ir on itself. The slab was cut from the crystal at rev-vdW-DF2's lattice (a = 3.859 Å), and is 11.1 Å thick, with its lowest 67% of atoms held. In rev-vdW-DF2's tests of this slab with Cl, CO and an adatom, a finer k-mesh than the energies' moved an energy of adsorption by up to 0.02 eV (1.0%), a wider cell (where the site was the same) by 0.05 eV (2.3%), and more held layers by 0.06 eV (2.9%), where the percentages are of those energies' mean size.", "method": "Plane-wave PAW DFT. rev-vdW-DF2 made the structures and vibrations, from starts that learned potentials proposed, and r²SCAN+rVV10, optB88-vdW and RPBE are single points on those structures. optB88-vdW is close kin to rev-vdW-DF2, so their agreement shows little, and RPBE has no dispersion, so it binds large fragments too weakly. A star marks what is adsorbed. Each fragment is alone in its cell on a clean face, where a film that grows is crowded and rough. Energies are electronic, with no zero-point energy unless they say so. The slab is Ir96, with its lowest 64 atoms held, in a cell of 1.03 nm² by 27.5 Å, with a dipole correction. Its k-mesh is 2×2 shifted for structures and 3×3 shifted for energies, which are extrapolated from a Gaussian smearing of 0.2 eV. Each energy had a search for lower electronic states. rev-vdW-DF2's also tested for a magnet, and the other methods have spin only where it found one. Free molecules and solids were relaxed in rev-vdW-DF2 too, in cells and meshes of their own, and each method has one cutoff for them and the slab. Atoms count as bonded within 1.22 times the sum of their covalent radii plus 0.1 Å, and hollows of different stacking aren't told apart. Wavenumbers are with the slab held still, so by the reduced mass the stretch of a bond to one of its atoms is too low, by up to about half where that atom is much the lighter.", "search": "The learned potential PET-MAD relaxed 40 starts, which were made by bringing the free molecule down onto the face, so a form that lies behind a barrier isn't among them. It then tried 16 changes to the lowest. Another learned potential relaxed 48 more starts. DFT relaxed 5 of the proposed structures.", "known_errors": ["Against 9 binding energies of H, O and small molecules on Ru, Rh and Ir, derived from measurements, the mean absolute error was 0.33 eV (29% of the mean size) in rev-vdW-DF2, 0.49 (43%) in r²SCAN+rVV10, 0.33 (29%) in optB88-vdW and 0.29 (25%) in RPBE. In rev-vdW-DF2, all of them were too strong. RPBE's error is mostly that of NH₃ and two alkanes, which it binds too weakly or not at all. In rev-vdW-DF2, 7 differences between them of over 0.2 eV (0.61 on average) were 25% off, and 100% had the right sign. So rev-vdW-DF2 missed our pass mark (0.2 eV and 25%, with differences under 50% off and 85% right in sign). Trends between faces are barely tested. No measured case had a halogen, a precursor or a large ligand, or was on Mo or a compound.", "A random 75 early fragments were searched again, about three times as hard and from another seed. In rev-vdW-DF2 that found a state over 0.1 eV lower (3% of a mean formation energy) in 6 of them, by at most 0.8 eV. The larger ones among them had had about 50 to 65 starts on PET-MAD, where later ones have 112."], "first_starts_that_became_something_else_on_PET-MAD": {"2 H*": 3}, "adsorption_energy_eV": {"reaction": "H2(g) → H2*", "rev-vdW-DF2": -0.05, "r²SCAN+rVV10": -0.06, "optB88-vdW": -0.06, "RPBE": 0.02, "range": "0.08 eV, of values near zero (0.01 eV without RPBE)", "signs": "too near zero to tell"}, "desorption": {"about": "Whole, by detailed balance with an ideal gas, assuming that every collision sticks with no barrier, on 15 sites a nm². It may react sooner. The adsorbate's atoms vibrate harmonically on a rigid slab, with imaginary modes and those under 50 cm⁻¹ raised to that, which understates the entropy of what is loosely bound.", "°C": [200, 300, 400], "rev-vdW-DF2_zero_point_change_on_adsorbing_eV": 0.02, "free_energy_of_adsorption_at_10_Pa_eV": {"r²SCAN+rVV10": [0.59, 0.71, 0.83], "optB88-vdW": [0.58, 0.7, 0.82]}, "log10_rate_constant_per_s": {"r²SCAN+rVV10": [11.0, 10.9, 10.9], "optB88-vdW": [11.0, 10.9, 10.9], "range": [0.0, 0.0, 0.0]}, "unbound_at_this_structure_or_too_weakly_bound_for_a_rate_in": ["rev-vdW-DF2", "RPBE"]}, "in_rev-vdW-DF2": {"bonded": "no bond to the slab", "bonds_to_the_slab_Å": "none, and the nearest contact is 3.16 Å", "own_bonds_Å": {"H1–H2": 0.75}, "bader_charge_e": -0.01, "bader_charges_e": {"H1": -0.01, "H2": 0.0}, "work_function_eV": {"clean": 5.75, "with_it": 5.72}, "largest_move_of_a_slab_atom_Å": 0.0, "wavenumbers_cm-1": "32 49 86 109 119 4254", "structure_Å": "H1 0.00 0.00 3.16; H2 -0.04 0.00 3.91"}, "run_times": ["a search for a fragment's poses with the learned potential PET-MAD (98 atoms): 132 s on 16 vCPUs (AMD EPYC).", "relaxations with a learned potential, and not DFT (98 atoms): 4 s on one shared H100.", "rev-vdW-DF2 relaxation of a slab, 6 runs (96 to 98 atoms): 58 to 160 s each on 16 vCPUs (AMD EPYC).", "rev-vdW-DF2 single point on a slab, with a search for lower electronic states, 3 runs (96 to 98 atoms): 30 to 457 s each on 16 vCPUs (AMD EPYC).", "r²SCAN+rVV10 single point on a slab, with a search for lower electronic states, 2 runs (96 to 98 atoms): 203 to 206 s each on 16 vCPUs (AMD EPYC).", "optB88-vdW single point on a slab, with a search for lower electronic states, 2 runs (96 to 98 atoms): 52 to 73 s each on 16 vCPUs (AMD EPYC).", "RPBE single point on a slab, with a search for lower electronic states, 2 runs (96 to 98 atoms): 39 to 42 s each on 16 vCPUs (AMD EPYC).", "rev-vdW-DF2 force constants of an adsorbate by finite differences in the DFT code (98 atoms): 227 s on 16 vCPUs (AMD EPYC)."]}